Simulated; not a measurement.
{"formula": "CuGaTeSe", "space_group": "Cc", "property": "relaxed structure and formation energy", "method": {"name": "r²SCAN+rVV10", "program": "dft", "known_error": "On compounds with a large volume per atom in our tests, it missed measured formation enthalpies by 0.06 eV per atom and volumes by 1.7% on average. Its competing phases and elements may have used one too. Put on one zero, their energies agreed within 0.13 meV per atom in nine of ten, but about one magnetic run in fifty ended in another state."}, "notes": ["A learned potential took the relaxation's first steps, and DFT finished it. No distortion of lower symmetry was looked for, except any that an order of spins or orbitals brings, so the crystal may be unstable against one.", "The values with spin–orbit coupling rest on a further run, with no atom moved. All the others leave it out.", "The hull is built from a list of measured and predicted phases of these elements, in the same method. Most of those were relaxed by a learned potential and then loosely by DFT, which in a few left the potential's cell as it was.", "In our tests the cohesive energies of 22 transition metals missed by 0.4 eV per atom on average, and a compound carries its elements' errors in proportion.", "The formation energy is relative to fcc Cu, α-Ga, trigonal Te and trigonal Se.", "r²SCAN+rVV10 puts Cu's and Ag's filled d levels too high, so such a compound's gap is typically 0.6 to 1.1 eV too narrow, and can close."], "caution": "Some of these results are doubtful; see the notes after them.", "structure": {"cell": {"a": 8.189, "b": 8.187, "c": 7.026, "beta": 125.01}, "sites": [["Cu", "4a", 0, 0.138, 0], ["Ga", "4a", 0.0242, 0.3854, 0.4995], ["Te", "4a", 0.1337, 0.1195, 0.7503], ["Se", "4a", 0.1417, 0.3725, 0.2492]], "relaxed_in": "r²SCAN+rVV10", "before_relaxation": {"source": "a calculated one from the Open Quantum Materials Database", "space_group": "Cc", "cell": {"a": 8.333, "b": 8.334, "c": 7.138, "beta": 125.22}, "sites": [["Cu", "4a", 0, 0.1371, 0], ["Ga", "4a", 0.0238, 0.3863, 0.4998], ["Te", "4a", 0.132, 0.1196, 0.7501], ["Se", "4a", 0.1417, 0.3707, 0.2494]]}}, "values": {"formation_energy_eV_per_atom": -0.427, "energy_above_hull_meV_per_atom": 14, "cohesive_energy_eV_per_atom": 3.52, "band_gap_eV": 0.67, "gap_is_direct": true, "least_direct_gap_eV": 0.67, "density_g_per_cm3": 5.85, "volume_Å3_per_atom": 24.11, "magnetic_order": "none", "formation_energy_with_spin_orbit_eV_per_atom": -0.422, "band_gap_with_spin_orbit_eV": 0.59, "least_direct_gap_with_spin_orbit_eV": 0.59, "dimensions_of_bonding": 3, "is_polar": true, "nearest_neighbours_Å": {"Cu–Se": 2.4, "Ga–Se": 2.44, "Cu–Te": 2.55}, "neighbours": {"Cu": "2 Se at 2.40 and 2.41 Å and 2 Te at 2.55 Å [CuSe₂Te₂ tetrahedron, angles 104 to 116°]", "Ga": "2 Se at 2.44 and 2.45 Å and 2 Te at 2.61 and 2.62 Å [GaSe₂Te₂ tetrahedron, angles 105 to 113°]", "Te": "2 Cu at 2.55 Å and 2 Ga at 2.61 and 2.62 Å", "Se": "2 Cu at 2.40 and 2.41 Å and 2 Ga at 2.44 and 2.45 Å"}, "shortest_distances_of_other_pairs_Å": {"Cu–Ga": 3.9, "Ga–Ga": 3.98, "Cu–Cu": 4.0}, "lowest_mixture_of_other_formulas": [{"formula": "CuGaSe2", "space_group": "I-42d", "share_of_atoms": 0.5, "formation_energy_eV_per_atom": -0.561, "structure_is_from": "the Materials Project"}, {"formula": "CuGaTe2", "space_group": "I-42d", "share_of_atoms": 0.5, "formation_energy_eV_per_atom": -0.32, "structure_is_from": "the Materials Project"}], "energy_above_that_mixture_meV_per_atom": 14}, "measured": ["Measured on CuGaSeTe (I-42d): band gap 1.4 eV (film, optical transmittance and reflectance).", "Measured on CuGaSeTe (I-42d): band gap 1.5 eV (film, optical transmittance and reflectance)."], "notes_on_the_results": {"notes": ["With a gap as narrow as this crystal's, r²SCAN+rVV10 can put the wrong valley lowest, as it does in Ge.", "Through its 2 Te and 2 Se, Cu shares corners with 4 Cu (Cu–Se/Te–Cu 110 to 112°) and 8 Ga. Through its 2 Te and 2 Se, Ga shares corners with 8 Cu and 4 Ga (Ga–Se/Te–Ga 106 to 109°).", "Another structure of this formula, one from the Materials Project in space group I2_12_12_1, lies 10 meV per atom above the crystal.", "No moments survive from a start with parallel spins.", "The band gap is direct, at Γ."]}, "run_times": {"relaxation_and_ground_state": ["The learned potential PET-MAD, first guess at the structure, which DFT may not use (8 atoms): 11 s on 4 vCPUs (Intel Xeon).", "r²SCAN+rVV10 single point, 4 runs (8 atoms): from 13 s (75 k-points) to 33 s (256 k-points) on 4 vCPUs, summing to 98 s.", "r²SCAN+rVV10 relaxation (8 atoms, 100 k-points, 5 steps): 12 s on 16 vCPUs (AMD EPYC).", "r²SCAN+rVV10 single point with band energies (8 atoms, 128 k-points, bands at 172 k-points): 23 s on 16 vCPUs (AMD EPYC).", "r²SCAN+rVV10 single point with band energies (8 atoms, 128 k-points, bands at 5 k-points): 16 s on 4 vCPUs (AMD EPYC).", "r²SCAN+rVV10+SOC single point with band energies (8 atoms, 75 k-points, bands at 10 k-points): 15 s on 16 vCPUs (AMD EPYC).", "Together these used 22 vCPU-minutes."]}}